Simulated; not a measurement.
{"formula": "LiGaUBr6", "space_group": "P-31c", "property": "Bader charges", "method": {"name": "r²SCAN+U (U = 1 eV on uranium), with Bader's analysis of the density", "program": "our DFT code", "known_error": "In our tests on over 100 crystals, our DFT code's and VASP's mean charges of an element differed by 0.01 e in the median, and by about 0.3 e at most, in perchlorates, where our DFT code's match a calculation with all the electrons."}, "notes": ["A Bader charge is not an oxidation state: in a salt it's usually smaller, and in an alloy it also counts how the atoms share the space.", "Our own script averages the atoms' charges, and gives any maximum of the density on a bond between two like atoms of a non-metal or metalloid to those atoms.", "The values leave out spin–orbit coupling.", "The remaining notes are on the crystal's structure and ground state.", "The ground state's moments on uranium are the spins alone, without the orbital moments that spin–orbit coupling brings. The real moments on uranium, and their order, may be quite different, or they may vanish.", "In our tests on UO₂, CeO₂ and CeF₃, the gap in r²SCAN+U was about 1 to 3 eV too narrow (against the measured gaps in Chen and Kaltsoyannis, J. Phys. Chem. C 126, 11426, 2022; Lukens et al., Chemical Science, 2023; and Itoh et al., Journal of Luminescence, 2009).", "r²SCAN+U can choose the wrong magnetic order, or give one to a crystal that really has none."], "caution": "The crystal's structure or ground state is in some doubt; see the notes after the results.", "values": {"mean_charges_e": {"Li": 0.92, "Ga": 0.73, "U": 2.27, "Br": -0.65}, "mean_basin_volumes_Å3": {"Li": 4.0, "Ga": 24.8, "U": 20.2, "Br": 40.4}}, "structure": {"cell": {"a": 7.103, "c": 13.54}, "sites": [["Li", "2c", "1/3", "2/3", 0.25], ["Ga", "2b", 0, 0, 0], ["U", "2d", "2/3", "1/3", 0.25], ["Br", "12i", -0.0029, 0.3562, 0.6328]], "relaxed_in": "r²SCAN+U (U = 1 eV on uranium)", "starting_structure": "a calculated one from the Alexandria database"}, "ground_state": {"method": "r²SCAN+U", "program": "our DFT code", "energy_above_hull_meV_per_atom": 99, "magnetic_order": "ferromagnetic", "kind_of_order_is_decided_in_this_method": false}, "notes_on_the_results": {"notes": ["The remaining notes are on the crystal's structure and ground state.", "The magnetic order is undecided, since the lowest states are too close to rank with confidence. The spins lie 7.1 Å or more apart and hardly couple, so they would be paramagnetic at all but the lowest temperatures.", "An order of the f orbitals strains the crystal by up to 0.5% and shifts atoms by up to 0.08 Å, which is averaged out in the structure that is given."]}, "run_times": {"this_property": ["Our DFT code, r²SCAN+U single point with Bader charges (18 atoms, 75 k-points, spin-polarised): 60 s on 16 vCPUs (Intel Xeon)."]}}